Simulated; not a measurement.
{"material": "amorphous Si₉₄La₆ oxynitride with 35% N", "nominal_atomic_percent": {"La": 2.24, "N": 21.92, "O": 40.72, "Si": 35.12}, "how_its_cells_were_made": "The learned potential PET-MAD-S 1.6 cooled 6 melts of about 101 atoms (starting temperature 3800 to 4100 K) at 85 to 90 K/ps, with its pressure corrected to DFT's, to 45% of their starting temperature, and then to 300 K in a few ps. VASP, in r²SCAN+rVV10 without spin, then relaxed each glass's atoms and volume at 0 K. Springs kept the hot anions from pairing. So fast a quench leaves more disorder than a real glass has, and the composition may really crystallise or unmix.", "cell": "Number 5 of 6. One cell's values scatter about the glass's.", "atoms_in_the_cell": {"La": 2, "N": 22, "O": 40, "Si": 35}, "structure": {"method": "A learned potential's quench, last relaxed in r²SCAN+rVV10 by our DFT code.", "cubic_cell_side_angstrom": 10.974, "positions_angstrom": {"La": [[0.83, 0.65, 9.04], [7.23, 6.91, 8.3]], "N": [[5.15, 3.76, 8.1], [3.79, 0.94, 3.66], [9.36, 10.91, 8.74], [4.41, 6.48, 2.21], [2.4, 2.38, 7.9], [6.75, 4.43, 1.67], [0.55, 4.55, 0.15], [4.65, 3.91, 3.54], [2.51, 5.52, 4.07], [8.33, 8.87, 1.46], [5.85, 1.93, 2.65], [3.56, 4.63, 6.46], [4.09, 0.57, 0.8], [10.38, 7.12, 0.76], [0.14, 9.33, 2.24], [5.11, 1.83, 9.93], [8.77, 8.48, 7.09], [8.59, 0.94, 6.25], [9.67, 9.27, 4.27], [7.11, 9.5, 5.14], [2.65, 4.76, 9.27], [5.81, 10.11, 2.58]], "O": [[9.05, 5.42, 6.6], [0.21, 5.48, 2.79], [10.71, 2.08, 10.22], [6.77, 10.9, 7.52], [6.58, 10.58, 0.06], [0.46, 1.07, 6.55], [2.16, 2.21, 10.95], [5.51, 2.79, 5.62], [0.16, 2.31, 1.82], [9.18, 4.86, 1.51], [8.63, 2.63, 2.65], [7.04, 4.08, 9.96], [0.84, 7.6, 4.37], [7.91, 6.4, 10.84], [0.78, 6.7, 9.37], [7.51, 2.14, 8.57], [2.92, 0.51, 6.08], [1.62, 10.09, 4.36], [10.02, 3.16, 6.29], [8.13, 4.63, 4.09], [0.17, 9.08, 8.39], [5.96, 0.57, 4.93], [9.25, 0.27, 2.22], [1.2, 8.93, 10.72], [5.43, 5.87, 10.73], [8.88, 8.35, 9.7], [10.41, 1.51, 4.21], [5.98, 8.14, 0.73], [3.71, 7.78, 10.69], [0.78, 5.12, 6.06], [2.65, 8.53, 8.5], [5.3, 7.84, 8.46], [1.93, 2.92, 5.19], [1.79, 7.31, 1.94], [10.81, 4.57, 8.45], [6.48, 5.25, 6.14], [4.28, 3.46, 0.91], [8.03, 7.07, 4.92], [4.23, 9.52, 4.75], [4.44, 10.1, 9.49]], "Si": [[6.19, 2.91, 9.12], [4.83, 0.58, 2.3], [5.0, 2.18, 4.18], [9.91, 1.68, 2.68], [2.0, 1.81, 6.41], [3.79, 2.15, 0.11], [5.16, 0.19, 10.45], [3.31, 3.84, 8.1], [5.42, 3.47, 2.08], [3.94, 5.37, 3.24], [0.7, 8.21, 1.13], [8.86, 7.7, 0.26], [8.14, 0.78, 7.99], [5.74, 9.95, 4.27], [10.07, 1.63, 5.78], [6.82, 5.16, 0.15], [4.09, 8.51, 9.27], [4.77, 7.04, 0.7], [6.69, 9.46, 1.26], [7.17, 0.05, 5.94], [10.46, 4.57, 6.89], [9.45, 9.67, 2.53], [10.64, 5.49, 1.25], [8.52, 8.57, 5.41], [0.41, 9.1, 3.94], [7.94, 5.54, 5.38], [5.21, 4.16, 6.46], [8.19, 4.15, 2.54], [3.09, 10.72, 4.68], [1.07, 5.09, 9.5], [1.24, 8.2, 9.23], [2.19, 4.54, 5.46], [1.35, 6.5, 3.31], [9.49, 9.28, 8.39], [0.63, 2.83, 0.33]]}}, "density": {"method": "The volume that VASP's r²SCAN+rVV10 gave after the learned potential's quench.", "known_error": "It was 4% from the measured density (root mean square) in 45 oxide glasses and dense films.", "g_per_cm3": 2.78}, "thermal_conductivity": {"method": "Calculated by the harmonic theory of Allen and Feldman, in r²SCAN+rVV10 without spin, by our plane-wave PAW DFT code. That relaxed the cell's atoms again at its volume, to 0.003 eV/Å, and found its force constants by perturbation theory, at 500 eV and Γ. They were interpolated to 4×4×4 wavevectors, with the long-ranged forces of the Born charges. A mode's diffusivity sums its couplings to the others by the heat flux, and we gave that sum's delta function a Gaussian's standard deviation of 1.6 meV, which is four spacings of the lower half of the modes. The modes have Bose–Einstein statistics, and the structure is frozen at every temperature. Anharmonicity, the long free paths of sound waves, any electrons' heat and a film's interfaces are left out.", "known_error": "It usually reads low, and it failed its check on films. For about 55 bulk oxide glasses at room temperature, it gave a median 0.8 of the measured value, and 0.65 to 1.1 for eight in ten. About a quarter of those were measured as diffusivities, which we multiplied by our own heat capacities. For 19 oxide and nitride films the median was 0.8 too, but that range was 0.5 to 1.6, and it predicted the changes between one laboratory's films no better than assuming none. In–Zn and In–Ga–Zn oxides read 0.45 to 0.75, and no oxide of Hf or Zr could be checked. Other temperatures are nearly unchecked, and the cold values can be much lower still, as Si₃N₄'s was at 100 K.", "at_300_k_w_per_m_k": 0.988, "along_x_y_and_z_at_300_k_w_per_m_k": [1.02, 1.01, 0.927], "by_temperature_w_per_m_k": {"100 K": 0.417, "150 K": 0.628, "200 K": 0.785, "250 K": 0.901, "300 K": 0.988, "400 K": 1.11, "500 K": 1.18, "600 K": 1.23}}, "dielectric_response": {"method": "Perturbation theory in r²SCAN+rVV10 by our DFT code, on a shifted 2×2×2 mesh, with the ions' part from the harmonic modes at Γ. One soft mode can dominate that part in a cell.", "known_error": "These weren't themselves checked against measurements. In 356 oxide cells both constants were a median 2% above those of a method in VASP, whose static constant erred by about 25% against measured oxides. That one was 1.6 to 1.8 times too high for five of nine films with much La or Zr, and only 0.4 to 0.6 of the four highest measured constants, those of Nb₂O₅, SrTa₂O₆, LaLuO₃ and a bismuth borate.", "electronic_dielectric_constant": 2.85, "static_dielectric_constant": 6.25, "mean_born_charges_e": {"La": 3.78, "N": -2.12, "O": -1.82, "Si": 3.2}}, "run_times": ["r²SCAN+rVV10 relaxation, perturbation theory with a field and Allen–Feldman sums in our DFT code (99 atoms): 409 s on 16 vCPUs (AMD EPYC)."]}